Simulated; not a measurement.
{"formula": "YSc3S4", "space_group": "Cmmm", "property": "electric field gradients and quadrupole couplings", "method": {"name": "r²SCAN", "program": "dft", "known_error": "In our tests on 74 crystals, 83 quadrupole couplings of various elements lay typically 10% from the measured ones, and within 25% four times in five, though small ones can be far off."}, "notes": ["The gradients are for atoms at rest. Vzz is the tensor's principal value of largest size. A coupling is the size of eQVzz/h, for the isotope's tabulated quadrupole moment Q (Stone, IAEA, INDC(NDS)-0833, 2021). A site's number counts its element's sites in the structure's order."], "caution": "Some of these results are doubtful; see the notes after them.", "structure": {"cell": {"a": 7.486, "b": 10.59, "c": 3.746}, "sites": [["Y", "2a", 0, 0, 0], ["Sc", "2b", 0.5, 0, 0], ["Sc", "4f", 0.25, 0.25, 0.5], ["S", "4h", 0.2612, 0, 0.5], ["S", "4i", 0, 0.2556, 0]], "relaxed_in": "r²SCAN", "starting_structure": "a calculated one from the Alexandria database"}, "values": {"sites": {"Y": {"Vzz_1e21_V_per_m2": 0.24, "asymmetry": 0.71}, "Sc1": {"Vzz_1e21_V_per_m2": -0.08, "asymmetry": 0.59, "Vzz_axis": "along c", "isotope": "45Sc", "quadrupole_coupling_size_MHz": 0.426, "highest_NQR_line_MHz": 0.088}, "Sc2": {"Vzz_1e21_V_per_m2": -0.06, "asymmetry": 0.19, "Vzz_axis": "at 31° to its shortest bond (to S)", "isotope": "45Sc", "quadrupole_coupling_size_MHz": 0.328, "highest_NQR_line_MHz": 0.07}, "S1": {"Vzz_1e21_V_per_m2": 1.22, "asymmetry": 0.09, "isotope": "33S", "quadrupole_coupling_size_MHz": 2.05, "highest_NQR_line_MHz": 1.03}, "S2": {"Vzz_1e21_V_per_m2": -1.24, "asymmetry": 0.0, "isotope": "33S", "quadrupole_coupling_size_MHz": 2.08, "highest_NQR_line_MHz": 1.04}}}, "ground_state": {"method": "r²SCAN", "program": "dft", "energy_above_hull_meV_per_atom": 28, "magnetic_order": "none"}, "notes_on_the_results": {"notes": ["At Sc1, a coarser mesh of k-points changes the gradient by 11%.", "At Sc2, a coarser mesh of k-points changes the gradient by 24%.", "At Y, S1 and S2, a coarser mesh of k-points may change the gradient by up to a quarter, or by 0.04 × 10²¹ V/m² where it is small."]}, "run_times": {"this_property": ["r²SCAN single point with electric field gradients, 2 runs (8 atoms): 10 s (1,296 k-points) and 15 s (2,662 k-points) on 16 vCPUs (AMD EPYC)."]}}